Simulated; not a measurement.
{"formula": "Al5P3S3", "space_group": "Pmm2", "property": "effective masses", "method": {"name": "r²SCAN without spin–orbit coupling or phonons, as the bare bands' conductivity masses, averaged over each edge's carriers at 300 K", "program": "The DFT code and BoltzTraP2 26.3.1", "known_error": "In our tests against HSE06 with spin–orbit coupling, r²SCAN's mean masses were 8% off for the electrons of 12 semiconductors and 13% off for the holes of nine, which were mostly too light."}, "notes": ["A carrier's mass is the harmonic mean over directions.", "The distance to the next band is the least at one k-point, among the states within 0.1 eV of the edge.", "Values are capped at 50 mₑ. A heavier mass is only rough, and the interpolation's noise can make it far too light.", "Coordinates of k are in the reciprocal axes of the conventional cell.", "The remaining notes are on the crystal's structure and ground state.", "The gap in r²SCAN is typically 20 to 30% too narrow, by our tests."], "values": {"electron_mass_mₑ": 0.42, "electron_masses_by_direction_mₑ": {"along a": 0.35, "along c": 0.43, "along b": 0.52}, "electron_density_of_states_mass_mₑ": 0.58, "effective_density_of_conduction_states_at_300_K_per_cm3": 1.1e+19, "conduction_bottom_at": "zone-boundary point k = (0.5, 0.5, 0)", "distance_to_the_next_conduction_band_eV": 0.07, "hole_mass_mₑ": 1.5, "hole_masses_by_direction_mₑ": {"along a": 0.52, "along c": 14, "along b": "over 50"}, "hole_density_of_states_mass_mₑ": 3.8, "effective_density_of_valence_states_at_300_K_per_cm3": 1.8e+20, "valence_top_at": "Γ", "distance_to_the_next_valence_band_eV": 0.31}, "structure": {"cell": {"a": 3.793, "b": 11.369, "c": 5.44}, "sites": [["Al", "1a", 0, 0, 0], ["Al", "2g", 0, 0.3432, 0.0155], ["Al", "2h", 0.5, 0.171, 0.5041], ["P", "1c", 0.5, 0, 0.2571], ["P", "2g", 0, 0.1739, 0.7588], ["S", "1b", 0, 0.5, 0.7837], ["S", "2h", 0.5, 0.336, 0.2645]], "relaxed_in": "r²SCAN", "starting_structure": "a calculated one from the Alexandria database"}, "ground_state": {"method": "r²SCAN", "program": "dft", "energy_above_hull_meV_per_atom": 11, "magnetic_order": "none"}, "notes_on_the_results": {"notes": ["Holes, whose edge lies at Γ: 0.52 mₑ along a, 14.5 along c and 82 along b, with a harmonic mean of 1.50. Their density-of-states mass, with all bands and valleys, is 3.76 mₑ. At the edge's own wavevector, the next band lies 0.32 eV lower. Among the states within 0.1 eV of the edge, that vertical distance falls to about 0.31 eV."]}, "run_times": {"this_property": ["r²SCAN single point with band energies (11 atoms, 40 k-points, bands at 50 k-points): 15 s on 4 vCPUs (AMD EPYC).", "r²SCAN single point with band energies, 5 runs (11 atoms, 40 k-points): from 9 s (bands at 222 k-points) to 16 s (bands at 320 k-points) on 16 vCPUs, summing to 64 s.", "BoltzTraP2, band interpolation and Boltzmann transport (11 atoms, 4 bands, 658 irreducible k-points): 21 s on 4 vCPUs (AMD EPYC).", "Together these used 19 vCPU-minutes."]}}